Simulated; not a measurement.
{"material": "amorphous B₀.₇Ga₀.₃O₁.₅ on monolayer MoS₂", "family": "amorphous insulators on monolayer channels", "design": {"channel": "MoS2", "host": "B", "guest": "Ga", "share": 0.3, "nitrogen": 0}, "what": "one periodic stack of amorphous B₀.₇Ga₀.₃O₁.₅ and monolayer MoS₂, with two interfaces", "formula": "Ga17Mo12B39H8O88S24", "method": "A stack is periodic, with one perfect trigonal prismatic sheet of 12 formula units between the two faces of a film of the insulator. The film was melted and quenched alone by the learned potential PET-MAD, with every mass set to 25 u, and four hydrogens on each face, which extra anions balance (two H₂O in an oxide). Restraints kept it within 21 Å, the anions apart, and each hydrogen on an anion near its face. That potential, with D3's dispersion, laid the sheet on the film and set the stack's height. Then r²SCAN+rVV10 relaxed its atoms for up to about eight steps at Γ, and r²SCAN at one other k-point lined up the sheet and the film's middle by the potentials at their atoms. The insulator's edges are medians over 6 cells of the glass alone, which PET-MAD quenched and r²SCAN relaxed. They are from PBE0 with 1/ε∞ of exact exchange, in one snapshot of PET-MAD's zero-point and 300 K vibrations. The sheet is cut from the 2H crystal, as r²SCAN+rVV10 relaxes that. Its edges are the free sheet's in HSE06, each moved as spin–orbit coupling moves r²SCAN's. The code is our DFT code, but for the crystal, the spin–orbit shifts and the glass's ε∞, which are VASP's.", "check_against_measurements": {"summary": "This method failed its check, against 20 barriers for holes by photoemission on MoS₂ and WS₂ of one or more layers. A change of insulator was 1.31 eV off (root mean square), where 0.5 was allowed and predicting no change gives 1.28. The values were 1.0 eV off, and the worst, one each of TiO₂ and ZnO, 2.5 eV. Three changes of channel on silica were 0.95 eV off, against 0.57. Six conduction edges by internal photoemission were from 0.4 eV too low to 1.4 eV too high. These figures are from before hydrogen was tethered to the anions in the melt. The channel's gap, which the barrier for electrons subtracts, is unchecked, as are the density, the permittivity and the bonds.", "properties": {}}, "caveats": ["The barriers rest on the dipoles of the film's faces, which the potential and the assumed amount of hydrogen set, and the standard errors leave that out. The potential feels no long-range field, and nothing keeps a film unpolarised. So a stack's barriers are for the film's middle, between faces whose own can differ by 2 eV. An insulator that is grown on a sheet may meet it quite differently, and its screening of the sheet's gap isn't included.", "A stack has a gap if r²SCAN gives it over 0.3 eV at its one k-point. The others are averaged in, and the mean is unsound if they are the majority.", "By our own rule, a cell is partly crystallised if its cations' strongest Bragg peak is over half a perfect crystal's. Glassy ones have 0.15 to 0.4 of it, and some lie between.", "The hybrid's gaps of these glasses can miss those of real films by about 2 eV either way. Silica's is 9.9 eV against a measured 8.9 (Afanas'ev and Stesmans, 2000).", "The quick quench leaves defects in some films, such as molecules of water, or silicon with under four anions."], "this_stack": {"electron_barrier_ev": 2.022, "hole_barrier_ev": 3.893, "r2scan_gap_at_one_k_point_ev": 2.106}, "mean_of_all_stacks": {"electron_barrier_ev": 2.111, "hole_barrier_ev": 3.804, "percent_with_a_gap": 93.75}, "partly_crystallised": false, "strongest_bragg_peak_of_the_cations": 0.178, "closest_pair_across_without_hydrogen": {"atoms": "S–Ga", "angstrom": 2.5}, "hydrogens_on_no_anion": 0, "oxygens_with_two_or_more_hydrogens": 1, "quench_ps": 14.7, "structure_from_learned_potential": {"lattice_angstrom": [[11.0, 0.0, 0.0], [-5.5, 9.526, 0.0], [0.0, 0.0, 27.372]], "sites_fractional": [["Mo", 0.1713, 0.69, 0.0561], ["S", 0.8388, 0.3569, 0.9992], ["S", 0.8384, 0.357, 0.1127], ["Mo", 0.3376, 0.0217, 0.0569], ["S", 0.0045, 0.6899, 0.9999], ["S", 0.0051, 0.688, 0.1136], ["Mo", 0.1717, 0.1873, 0.0572], ["S", 0.8395, 0.8554, 0.0023], ["S", 0.8375, 0.856, 0.114], ["Mo", 0.3381, 0.5223, 0.0567], ["S", 0.0051, 0.188, 0.0001], ["S", 0.0022, 0.1874, 0.1128], ["Mo", 0.5048, 0.8558, 0.0565], ["S", 0.1719, 0.5228, 0.9995], ["S", 0.1714, 0.5248, 0.1125], ["Mo", 0.5051, 0.3554, 0.0567], ["S", 0.171, 0.0211, 0.0004], ["S", 0.1725, 0.0221, 0.1144], ["Mo", 0.6706, 0.6878, 0.0575], ["S", 0.3379, 0.3545, 0.0002], ["S", 0.3389, 0.3559, 0.1136], ["Mo", 0.8365, 0.0218, 0.0567], ["S", 0.5054, 0.6886, 1.0], ["S", 0.5037, 0.6894, 0.1139], ["Mo", 0.6719, 0.1893, 0.0559], ["S", 0.3382, 0.8565, 0.9996], ["S", 0.338, 0.8554, 0.1134], ["Mo", 0.8383, 0.523, 0.0564], ["S", 0.5036, 0.1886, 0.9998], ["S", 0.5055, 0.1888, 0.1132], ["Mo", 0.0063, 0.8553, 0.0577], ["S", 0.671, 0.5226, 0.0001], ["S", 0.6714, 0.5214, 0.1137], ["Mo", 0.0046, 0.3564, 0.0563], ["S", 0.6715, 0.0218, 0.9992], ["S", 0.6712, 0.0234, 0.1127], ["B", 0.077, 0.4543, 0.7174], ["O", 0.9093, 0.5358, 0.3494], ["B", 0.7786, 0.2717, 0.2496], ["O", 0.1472, 0.0537, 0.2845], ["O", 0.2075, 0.2252, 0.4256], ["B", 0.104, 0.8715, 0.8514], ["O", 0.6806, 0.0927, 0.6891], ["O", 0.0295, 0.3438, 0.3607], ["O", 0.7868, 0.0627, 0.3756], ["O", 0.6965, 0.2082, 0.8528], ["O", 0.6635, 0.1489, 0.771], ["B", 0.1598, 0.2983, 0.5325], ["O", 0.4027, 0.4224, 0.2613], ["B", 0.1356, 0.772, 0.7748], ["O", 0.4124, 0.2299, 0.4533], ["O", 0.2632, 0.2574, 0.7938], ["O", 0.5636, 0.235, 0.6122], ["B", 0.271, 0.2859, 0.6051], ["Ga", 0.635, 0.0793, 0.52], ["Ga", 0.9795, 0.2157, 0.2205], ["B", 0.8034, 0.3118, 0.4502], ["O", 0.4005, 0.304, 0.6196], ["Ga", 0.4104, 0.1656, 0.6636], ["O", 0.8111, 0.8025, 0.6967], ["Ga", 0.8421, 0.2544, 0.3523], ["B", 0.6771, 0.5444, 0.5369], ["O", 0.8856, 0.6649, 0.6282], ["Ga", 0.3205, 0.8744, 0.4968], ["O", 0.9406, 0.0979, 0.8369], ["O", 0.3979, 0.7095, 0.7116], ["B", 0.0175, 0.6197, 0.3258], ["O", 0.3697, 0.9299, 0.3708], ["B", 0.4448, 0.1908, 0.4961], ["O", 0.3373, 0.0181, 0.2955], ["O", 0.5233, 0.4638, 0.336], ["O", 0.593, 0.9146, 0.2089], ["O", 0.1912, 0.9915, 0.3637], ["O", 0.5687, 0.5241, 0.5071], ["O", 0.5025, 0.1468, 0.7139], ["B", 0.7016, 0.2757, 0.6075], ["O", 0.7976, 0.3466, 0.6446], ["O", 0.5554, 0.6926, 0.4569], ["B", 0.6495, 0.7472, 0.3193], ["O", 0.9985, 0.7028, 0.7595], ["O", 0.7505, 0.2453, 0.5652], ["Ga", 0.8102, 0.0517, 0.4422], ["O", 0.5697, 0.9576, 0.5716], ["O", 0.0623, 0.3344, 0.5211], ["B", 0.3837, 0.9396, 0.3196], ["Ga", 0.8339, 0.6855, 0.8604], ["O", 0.1131, 0.7508, 0.4995], ["O", 0.411, 0.8092, 0.6342], ["O", 0.5387, 0.6568, 0.2904], ["O", 0.8223, 0.2235, 0.2105], ["Ga", 0.7785, 0.9112, 0.8442], ["O", 0.8114, 0.6432, 0.5268], ["O", 0.6215, 0.9155, 0.8431], ["O", 0.0883, 0.9171, 0.6892], ["B", 0.2256, 0.0245, 0.3148], ["B", 0.5366, 0.5011, 0.7458], ["O", 0.5935, 0.5214, 0.7913], ["O", 0.426, 0.8602, 0.296], ["B", 0.5297, 0.7958, 0.4715], ["O", 0.045, 0.0089, 0.7576], ["Ga", 0.8573, 0.224, 0.676], ["O", 0.065, 0.5366, 0.6824], ["O", 0.1535, 0.1834, 0.6278], ["O", 0.9723, 0.0592, 0.4525], ["Ga", 0.9761, 0.6772, 0.5528], ["O", 0.8215, 0.7942, 0.8079], ["B", 0.265, 0.9459, 0.3898], ["O", 0.6441, 0.9345, 0.4757], ["B", 0.4725, 0.7721, 0.6707], ["Ga", 0.9621, 0.8539, 0.6382], ["B", 0.4444, 0.8837, 0.5922], ["Ga", 0.9523, 0.3493, 0.565], ["B", 0.2361, 0.9158, 0.5957], ["O", 0.787, 0.1922, 0.4754], ["O", 0.2241, 0.9006, 0.4384], ["B", 0.0911, 0.7817, 0.4525], ["B", 0.5157, 0.3197, 0.5818], ["O", 0.1394, 0.3635, 0.1964], ["Ga", 0.11, 0.1046, 0.8176], ["Ga", 0.9147, 0.808, 0.7504], ["O", 0.4707, 0.0746, 0.4945], ["B", 0.1074, 0.156, 0.4605], ["O", 0.1807, 0.8741, 0.8108], ["O", 0.9863, 0.3134, 0.7229], ["O", 0.5861, 0.605, 0.7127], ["B", 0.3183, 0.2627, 0.7499], ["O", 0.3198, 0.8719, 0.5678], ["O", 0.6372, 0.4535, 0.5764], ["O", 0.7054, 0.8877, 0.3144], ["O", 0.2622, 0.1492, 0.7152], ["B", 0.1333, 0.0267, 0.7191], ["O", 0.6713, 0.5087, 0.4046], ["B", 0.5126, 0.5548, 0.4688], ["B", 0.0201, 0.0468, 0.2853], ["O", 0.1608, 0.1903, 0.5085], ["O", 0.8529, 0.4384, 0.4711], ["B", 0.4866, 0.5129, 0.296], ["B", 0.3448, 0.305, 0.442], ["Ga", 0.8433, 0.5366, 0.4162], ["B", 0.6122, 0.1286, 0.7234], ["O", 0.0896, 0.3837, 0.2764], ["B", 0.6358, 0.442, 0.8175], ["O", 0.985, 0.7202, 0.4228], ["O", 0.7685, 0.7902, 0.8958], ["O", 0.2591, 0.3643, 0.5691], ["O", 0.9962, 0.5299, 0.5794], ["O", 0.2462, 0.5419, 0.3371], ["O", 0.9518, 0.0323, 0.3292], ["B", 0.1735, 0.4544, 0.2344], ["O", 0.1935, 0.5229, 0.7467], ["B", 0.6495, 0.2234, 0.808], ["O", 0.7215, 0.4981, 0.8567], ["O", 0.096, 0.8553, 0.5851], ["B", 0.1247, 0.4231, 0.3269], ["O", 0.7034, 0.697, 0.3538], ["O", 0.7649, 0.2997, 0.4024], ["O", 0.2411, 0.7602, 0.7532], ["Ga", 0.9387, 0.5412, 0.644], ["O", 0.7617, 0.2108, 0.2942], ["B", 0.0106, 0.1285, 0.6199], ["B", 0.6334, 0.5546, 0.3654], ["O", 0.3023, 0.0111, 0.6289], ["O", 0.9648, 0.058, 0.2426], ["O", 0.6055, 0.7925, 0.6654], ["O", 0.7514, 0.3792, 0.2429], ["B", 0.274, 0.6651, 0.736], ["O", 0.267, 0.5918, 0.2325], ["B", 0.816, 0.9908, 0.339], ["O", 0.5954, 0.3101, 0.8006], ["O", 0.4449, 0.2483, 0.539], ["O", 0.3995, 0.771, 0.4822], ["O", 0.924, 0.9904, 0.6179], ["O", 0.0156, 0.7473, 0.8739], ["Ga", 0.2952, 0.6782, 0.2914], ["O", 0.1118, 0.9949, 0.8656], ["O", 0.4023, 0.4468, 0.444], ["O", 0.4303, 0.3745, 0.7295], ["B", 0.6667, 0.7336, 0.6927], ["O", 0.9556, 0.2224, 0.6187], ["O", 0.1254, 0.699, 0.3013], ["H", 0.6706, 0.0085, 0.214], ["H", 0.767, 0.4105, 0.2095], ["H", 0.5397, 0.8937, 0.2391], ["H", 0.3947, 0.4713, 0.2333], ["H", 0.6387, 0.0101, 0.8476], ["H", 0.8007, 0.8217, 0.9289], ["H", 0.9151, 0.159, 0.8199], ["H", 0.6949, 0.2714, 0.8768]]}, "structure_after_r2scan": {"lattice_angstrom": [[11.0, 0.0, 0.0], [-5.5, 9.526, 0.0], [0.0, 0.0, 27.372]], "sites_fractional": [["Mo", 0.1372, 0.7027, 0.0589], ["S", 0.8054, 0.3703, 0.0021], ["S", 0.8028, 0.3702, 0.1162], ["Mo", 0.3041, 0.0355, 0.0589], ["S", 0.9704, 0.7032, 0.002], ["S", 0.9709, 0.7026, 0.1164], ["Mo", 0.1388, 0.2016, 0.0597], ["S", 0.8033, 0.8689, 0.0036], ["S", 0.8029, 0.868, 0.1167], ["Mo", 0.3033, 0.5353, 0.0594], ["S", 0.9707, 0.2025, 0.0032], ["S", 0.9694, 0.1993, 0.1159], ["Mo", 0.4703, 0.8687, 0.059], ["S", 0.1365, 0.5351, 0.0022], ["S", 0.1379, 0.5382, 0.1163], ["Mo", 0.4707, 0.369, 0.0588], ["S", 0.1373, 0.0356, 0.0021], ["S", 0.1389, 0.035, 0.1167], ["Mo", 0.6357, 0.7014, 0.0596], ["S", 0.3032, 0.3683, 0.0022], ["S", 0.306, 0.3695, 0.1163], ["Mo", 0.8015, 0.0345, 0.0595], ["S", 0.4699, 0.7016, 0.0022], ["S", 0.4691, 0.702, 0.1167], ["Mo", 0.6376, 0.2028, 0.0587], ["S", 0.3039, 0.8689, 0.0018], ["S", 0.3041, 0.8689, 0.1161], ["Mo", 0.804, 0.5365, 0.059], ["S", 0.4706, 0.2023, 0.0017], ["S", 0.471, 0.2024, 0.1159], ["Mo", 0.9714, 0.8695, 0.0596], ["S", 0.6373, 0.5364, 0.002], ["S", 0.6366, 0.535, 0.1163], ["Mo", 0.9708, 0.3704, 0.0599], ["S", 0.6369, 0.0353, 0.0017], ["S", 0.6353, 0.036, 0.1157], ["B", 0.0889, 0.483, 0.7086], ["O", 0.9163, 0.5299, 0.3738], ["B", 0.7814, 0.2562, 0.2537], ["O", 0.1494, 0.0216, 0.2762], ["O", 0.1966, 0.2044, 0.4331], ["B", 0.1195, 0.9011, 0.8514], ["O", 0.6992, 0.0974, 0.6854], ["O", 0.0191, 0.3258, 0.369], ["O", 0.7974, 0.0357, 0.3712], ["O", 0.7961, 0.268, 0.84], ["O", 0.6896, 0.1501, 0.7683], ["B", 0.1593, 0.3012, 0.5346], ["O", 0.3907, 0.3867, 0.2749], ["B", 0.153, 0.7887, 0.7787], ["O", 0.4088, 0.2132, 0.4511], ["O", 0.2647, 0.2706, 0.7865], ["O", 0.5699, 0.2187, 0.6071], ["B", 0.2755, 0.2697, 0.6033], ["Ga", 0.6455, 0.0672, 0.5155], ["Ga", 0.9717, 0.2029, 0.2073], ["B", 0.807, 0.2831, 0.4462], ["O", 0.4088, 0.2906, 0.6172], ["Ga", 0.425, 0.1583, 0.6627], ["O", 0.8183, 0.7804, 0.6951], ["Ga", 0.8361, 0.228, 0.3523], ["B", 0.6761, 0.5267, 0.532], ["O", 0.8884, 0.6638, 0.6163], ["Ga", 0.3257, 0.8737, 0.4947], ["O", 0.9371, 0.1087, 0.8311], ["O", 0.4307, 0.7557, 0.7138], ["B", 0.0253, 0.6076, 0.3494], ["O", 0.3865, 0.9503, 0.3767], ["B", 0.4494, 0.1797, 0.4932], ["O", 0.3325, 0.9777, 0.2946], ["O", 0.52, 0.4362, 0.3484], ["O", 0.5791, 0.9071, 0.212], ["O", 0.1922, 0.9846, 0.3596], ["O", 0.5666, 0.5297, 0.5108], ["O", 0.5237, 0.1512, 0.7133], ["B", 0.7104, 0.267, 0.6008], ["O", 0.806, 0.3413, 0.6371], ["O", 0.5408, 0.6742, 0.4531], ["B", 0.661, 0.7168, 0.3237], ["O", 0.0144, 0.7149, 0.7652], ["O", 0.7567, 0.2402, 0.5572], ["Ga", 0.8086, 0.0207, 0.4377], ["O", 0.5823, 0.9479, 0.5669], ["O", 0.0949, 0.3703, 0.5185], ["B", 0.3915, 0.9247, 0.3265], ["Ga", 0.8527, 0.7132, 0.8602], ["O", 0.1196, 0.76, 0.4989], ["O", 0.4273, 0.8057, 0.6308], ["O", 0.5439, 0.625, 0.2978], ["O", 0.8108, 0.2072, 0.2116], ["Ga", 0.779, 0.9243, 0.8397], ["O", 0.8126, 0.6072, 0.5134], ["O", 0.6139, 0.9117, 0.8352], ["O", 0.0957, 0.9116, 0.69], ["B", 0.2247, 0.9977, 0.3097], ["B", 0.5594, 0.5021, 0.7381], ["O", 0.644, 0.5416, 0.7781], ["O", 0.4359, 0.8356, 0.313], ["B", 0.5195, 0.7812, 0.4665], ["O", 0.0513, 0.0186, 0.7532], ["Ga", 0.8763, 0.2273, 0.6701], ["O", 0.0629, 0.5695, 0.6796], ["O", 0.1613, 0.1603, 0.6244], ["O", 0.9648, 0.0238, 0.4549], ["Ga", 0.9805, 0.6877, 0.5507], ["O", 0.838, 0.8151, 0.8065], ["B", 0.2721, 0.9576, 0.3902], ["O", 0.637, 0.918, 0.4691], ["B", 0.4963, 0.7888, 0.67], ["Ga", 0.9735, 0.8474, 0.638], ["B", 0.4581, 0.8789, 0.5888], ["Ga", 0.9403, 0.3742, 0.5331], ["B", 0.2518, 0.9113, 0.5967], ["O", 0.8085, 0.1733, 0.4739], ["O", 0.227, 0.9152, 0.439], ["B", 0.0946, 0.8029, 0.4543], ["B", 0.5193, 0.3038, 0.5789], ["O", 0.1284, 0.3726, 0.2029], ["Ga", 0.1089, 0.1233, 0.8122], ["Ga", 0.9275, 0.8137, 0.7501], ["O", 0.4825, 0.0694, 0.4918], ["B", 0.0921, 0.1338, 0.4665], ["O", 0.1981, 0.8966, 0.8124], ["O", 0.0013, 0.3425, 0.7147], ["O", 0.5779, 0.5965, 0.703], ["B", 0.33, 0.2649, 0.7464], ["O", 0.3346, 0.8728, 0.5658], ["O", 0.6454, 0.4374, 0.5711], ["O", 0.7321, 0.8544, 0.3118], ["O", 0.2758, 0.1466, 0.7134], ["B", 0.1432, 0.0283, 0.717], ["O", 0.667, 0.4905, 0.4182], ["B", 0.5031, 0.5421, 0.4702], ["B", 0.0367, 0.0431, 0.2737], ["O", 0.1272, 0.1728, 0.5152], ["O", 0.8676, 0.4102, 0.4713], ["B", 0.4822, 0.4815, 0.3073], ["B", 0.3361, 0.286, 0.4449], ["Ga", 0.8461, 0.5569, 0.4365], ["B", 0.6339, 0.1322, 0.7207], ["O", 0.0791, 0.3755, 0.286], ["B", 0.6876, 0.4692, 0.8082], ["O", 0.9768, 0.7447, 0.43], ["O", 0.7715, 0.8084, 0.8927], ["O", 0.2641, 0.3546, 0.57], ["O", 0.9985, 0.5341, 0.5696], ["O", 0.2487, 0.5109, 0.3485], ["O", 0.9674, 0.0426, 0.3164], ["B", 0.1601, 0.4486, 0.2447], ["O", 0.2165, 0.5489, 0.7323], ["B", 0.7144, 0.2551, 0.8002], ["O", 0.7554, 0.5256, 0.8505], ["O", 0.1135, 0.8594, 0.5853], ["B", 0.1194, 0.4033, 0.3356], ["O", 0.7095, 0.6691, 0.3611], ["O", 0.7449, 0.255, 0.4032], ["O", 0.2587, 0.7752, 0.7579], ["Ga", 0.9376, 0.5326, 0.6336], ["O", 0.75, 0.1787, 0.2954], ["B", 0.0156, 0.1113, 0.6184], ["B", 0.6326, 0.5298, 0.3762], ["O", 0.318, 0.9931, 0.6337], ["O", 0.9971, 0.0651, 0.2296], ["O", 0.6282, 0.8053, 0.665], ["O", 0.7805, 0.3808, 0.2542], ["B", 0.2974, 0.693, 0.7336], ["O", 0.2633, 0.5841, 0.246], ["B", 0.8341, 0.9743, 0.3326], ["O", 0.6623, 0.3421, 0.7909], ["O", 0.4452, 0.2375, 0.5358], ["O", 0.3915, 0.7609, 0.4779], ["O", 0.928, 0.9722, 0.6151], ["O", 0.033, 0.7806, 0.8765], ["Ga", 0.2973, 0.6562, 0.3067], ["O", 0.1232, 0.0246, 0.8615], ["O", 0.3926, 0.4269, 0.4491], ["O", 0.4534, 0.3684, 0.7289], ["B", 0.676, 0.729, 0.689], ["O", 0.9683, 0.2052, 0.6188], ["O", 0.1343, 0.6827, 0.3247], ["H", 0.6504, 0.0034, 0.218], ["H", 0.7999, 0.4227, 0.2222], ["H", 0.5381, 0.8729, 0.2438], ["H", 0.3855, 0.4308, 0.2451], ["H", 0.6135, 0.9786, 0.8125], ["H", 0.7892, 0.8357, 0.9269], ["H", 0.9112, 0.1816, 0.8297], ["H", 0.8077, 0.3425, 0.8616]]}, "definitions": "The barrier for holes is the channel's valence edge less the insulator's, and that for electrons is the insulator's conduction edge less the channel's. By our own rule, the glass's valence edge passes over one filled level for every 20 anions, which in oxides usually puts it 0.2 to 0.7 eV under the highest, and with nitrogen can put it further. Its conduction edge passes over up to as many empty levels that are spread over fewer than ten atoms.", "run_times": ["r²SCAN and HSE06 on the channel in our DFT code, 2 runs (3 to 12 atoms): 8 to 30 s each on 16 vCPUs (AMD EPYC, Intel Xeon).", "melt, quench and vibrations of the glass with PET-MAD, 6 runs (125 atoms): 2,180 to 3,093 s each on 4 vCPUs (AMD EPYC).", "r²SCAN relaxation of the glass in our DFT code, 6 runs (125 atoms): 155 to 1,099 s each on 16 vCPUs (AMD EPYC, Intel Xeon).", "levels of the glass in our DFT code, once with HSE06 and twice with dielectric-dependent PBE0, 6 runs (125 atoms): 284 to 524 s each on 16 vCPUs (AMD EPYC).", "melt and quench of the film with PET-MAD, 16 runs (152 atoms): 1,976 to 7,142 s each on 4 vCPUs (AMD EPYC).", "relaxation of the sheet on the film with PET-MAD and D3, 16 runs (188 atoms): 478 to 788 s each on 4 vCPUs (AMD EPYC, Intel Xeon).", "r²SCAN+rVV10 relaxation of the stack in our DFT code, 16 runs (188 atoms): 61 to 130 s each on 16 vCPUs (AMD EPYC)."]}